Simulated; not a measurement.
{"formula": "Ca2InAlS5", "space_group": "Cmc2_1", "property": "Bader charges", "method": {"name": "r²SCAN, with Bader's analysis of the density", "program": "our DFT code", "known_error": "In our tests on over 100 crystals, our DFT code's and VASP's mean charges of an element differed by 0.01 e in the median, and by about 0.3 e at most, in perchlorates, where our DFT code's match a calculation with all the electrons."}, "notes": ["Sites are numbered by element in the order of the structure's list, and are given only where an element's atoms differ by 0.05 e or more.", "A Bader charge is not an oxidation state: in a salt it's usually smaller, and in an alloy it also counts how the atoms share the space.", "Our own script averages the atoms' charges, and gives any maximum of the density on a bond between two like atoms of a non-metal or metalloid to those atoms.", "The remaining notes are on the crystal's structure and ground state.", "The gap in r²SCAN is typically 20 to 30% too narrow, by our tests."], "structure": {"cell": {"a": 3.785, "b": 17.015, "c": 12.076}, "sites": [["Ca", "4a", 0, 0.106, 0], ["Ca", "4a", 0, 0.1275, 0.3491], ["In", "4a", 0, 0.2147, 0.634], ["Al", "4a", 0, 0.4409, 0.2347], ["S", "4a", 0, 0.045, 0.6301], ["S", "4a", 0, 0.2824, 0.987], ["S", "4a", 0, 0.3127, 0.284], ["S", "4a", 0, 0.3609, 0.6675], ["S", "4a", 0, 0.4981, 0.8955]], "relaxed_in": "r²SCAN", "starting_structure": "a calculated one from the Alexandria database"}, "values": {"mean_charges_e": {"Ca": 1.56, "In": 1.43, "Al": 2.35, "S": -1.38}, "charges_of_unlike_sites_e": {"S1": -1.52, "S2": -1.2, "S3": -1.32, "S4": -1.31, "S5": -1.54}, "mean_basin_volumes_Å3": {"Ca": 13.9, "In": 15.0, "Al": 5.0, "S": 29.3}}, "ground_state": {"method": "r²SCAN", "program": "our DFT code", "energy_above_hull_meV_per_atom": 37, "magnetic_order": "none"}, "run_times": {"this_property": ["Our DFT code, r²SCAN single point with Bader charges (18 atoms, 120 k-points): 44 s on 4 vCPUs (AMD EPYC)."]}}